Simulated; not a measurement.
{"formula": "LiGaO2", "space_group": "Pna2_1", "property": "spin–orbit splittings at the band edges", "method": {"name": "r²SCAN with spin–orbit coupling", "program": "our DFT code", "known_error": "In our tests on 11 semiconductors with no atom heavier than tellurium, r²SCAN's split-off energies were typically 5% under the measured ones (in Carrier and Wei, arXiv:cond-mat/0403409), while its gaps are usually too narrow, and its spin splittings have had only one test against measurement (Sakano et al., arXiv:1205.3005)."}, "notes": ["The bands, and so the gap, were made self-consistent with spin–orbit coupling, with no atom moved.", "The remaining notes are on the crystal's structure and ground state.", "The gap in r²SCAN is typically 20 to 30% too narrow, by our tests."], "caution": "The crystal's structure or ground state is in some doubt; see the notes after the results.", "structure": {"cell": {"a": 5.395, "b": 6.351, "c": 5.008}, "sites": [["Li", "4a", 0.0821, 0.1244, 0], ["Ga", "4a", 0.0827, 0.6261, -0.0043], ["O", "4a", 0.0699, 0.6133, 0.6259], ["O", "4a", 0.0912, 0.1375, 0.6052]], "relaxed_in": "r²SCAN", "starting_structure": "a measured one from the Crystallography Open Database"}, "values": {"r²SCAN_gap_without_the_coupling_eV": 3.97, "r²SCAN_gap_with_the_coupling_eV": 3.97, "valence_top_at": "Γ", "conduction_bottom_at": "Γ", "valence_spin_splitting_meV": 0, "valence_spin_splitting_coefficient_α_eV_Å": "under 0.05", "conduction_spin_splitting_meV": 0, "conduction_spin_splitting_coefficient_α_eV_Å": "under 0.05"}, "measured": ["Measured: band gap 5.2 eV.", "Measured: band gap 5.6 eV (powder, optical band gap).", "Measured: band gap 5.6 eV (orthorhombic)."], "ground_state": {"method": "r²SCAN", "program": "our DFT code", "energy_above_hull_meV_per_atom": 0, "magnetic_order": "none"}, "notes_on_the_results": {"notes": ["Without the coupling, the valence edge at Γ has three levels within 106 meV. With it, the second pair of levels there lies 85 meV lower than the first, and the third 110 meV lower. The closest fit to one threefold level has a split-off energy of 21 meV. That doesn't count as a value, since unrelated levels can fit so small an energy by chance.", "Without the coupling, the conduction edge isn't a threefold level that lies clear of the other bands, so it gets no split-off energy.", "Spins at the valence edge: the band's two branches lie within 1 meV of each other. Near Γ they have no splitting that is linear in k, or one with a coefficient under 0.05 eV Å. The fit gives about 0.016, which is too small to be resolved here.", "Spins at the conduction edge: the band's two branches lie within 1 meV of each other. Near Γ they have no splitting that is linear in k, or one with a coefficient under 0.05 eV Å.", "The remaining notes are on the crystal's structure and ground state.", "Only estimates put some other structures of this formula higher, so one may still be lower. They rest partly on a stored DFT result in ABINIT's r²SCAN, shifted by a fit to the scale of our DFT code's r²SCAN, and partly on a structure that a learned potential relaxed, and DFT didn't."]}, "run_times": {"this_property": ["Our DFT code, r²SCAN+SOC single point with band energies (16 atoms, 54 k-points, with a search for the band edges over many further k-points): 36 s on 16 vCPUs (AMD EPYC)."]}}